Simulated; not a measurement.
{"material": "amorphous Ta₇₄Hf₂₆ oxide", "nominal_atomic_percent": {"Hf": 7.72, "O": 70.33, "Ta": 21.96}, "how_its_cells_were_made": "The learned potential PET-MAD-S 1.6 cooled 6 melts of about 100 atoms (starting temperature 4300 to 4400 K) at 94 to 97 K/ps, with its pressure corrected to DFT's, to 45% of their starting temperature, and then to 300 K in a few ps. VASP, in r²SCAN+rVV10 without spin, then relaxed each glass's atoms and volume at 0 K. Springs kept the hot anions from pairing. So fast a quench leaves more disorder than a real glass has, and the composition may really crystallise or unmix.", "cell": "Number 5 of 6. One cell's values scatter about the glass's.", "atoms_in_the_cell": {"Hf": 8, "O": 71, "Ta": 22}, "structure": {"method": "A learned potential's quench, last relaxed in r²SCAN+rVV10 by our DFT code.", "cubic_cell_side_angstrom": 11.079, "positions_angstrom": {"Hf": [[4.88, 5.49, 1.75], [3.7, 5.6, 6.83], [1.14, 2.25, 1.72], [2.93, 3.56, 9.66], [7.27, 0.82, 9.87], [4.41, 1.88, 1.36], [1.35, 5.76, 3.71], [10.37, 1.52, 8.77]], "O": [[4.91, 9.66, 4.51], [9.91, 9.35, 10.12], [6.22, 8.73, 10.27], [1.21, 4.39, 10.49], [8.45, 9.25, 6.1], [4.05, 0.09, 0.16], [8.84, 5.72, 3.0], [9.16, 0.32, 2.05], [2.03, 10.2, 8.55], [2.19, 10.39, 3.77], [10.75, 8.94, 1.49], [9.46, 5.29, 0.52], [6.23, 5.36, 0.13], [0.77, 0.07, 1.53], [1.94, 5.56, 5.63], [8.5, 6.7, 5.65], [6.21, 2.24, 4.56], [0.35, 0.52, 10.21], [7.5, 3.01, 10.41], [5.41, 0.43, 8.94], [6.05, 9.41, 1.77], [2.6, 2.37, 0.39], [1.84, 7.92, 3.6], [2.12, 4.39, 7.83], [4.61, 7.29, 0.88], [10.06, 4.84, 6.57], [6.47, 1.2, 0.72], [3.74, 9.14, 9.77], [2.81, 1.75, 2.83], [2.55, 9.14, 6.3], [8.11, 7.3, 8.5], [10.66, 6.66, 4.49], [7.97, 10.32, 0.19], [9.29, 0.84, 5.53], [5.29, 0.57, 2.72], [7.78, 10.17, 8.68], [1.32, 0.41, 6.11], [5.07, 3.51, 2.43], [8.36, 1.47, 8.15], [10.18, 3.43, 9.5], [10.29, 10.78, 7.68], [5.98, 5.72, 3.36], [7.3, 4.58, 8.4], [4.88, 2.82, 10.52], [0.37, 6.51, 1.85], [3.54, 4.97, 0.1], [4.55, 4.26, 5.52], [3.16, 7.02, 8.16], [10.26, 2.65, 1.31], [0.23, 2.48, 7.32], [2.87, 9.16, 1.29], [2.84, 1.7, 8.89], [0.04, 4.23, 4.44], [6.56, 0.16, 6.32], [1.66, 7.2, 10.64], [0.22, 1.48, 3.66], [3.96, 7.04, 5.3], [8.84, 3.13, 3.86], [1.96, 2.94, 5.34], [9.18, 1.2, 10.56], [4.53, 4.53, 8.61], [7.54, 0.16, 3.77], [3.92, 0.98, 5.32], [0.6, 8.19, 7.97], [5.75, 6.4, 7.05], [11.0, 9.25, 5.31], [7.45, 4.57, 5.54], [3.0, 5.91, 2.43], [1.31, 4.22, 2.15], [8.43, 7.6, 0.43], [8.91, 8.35, 3.14]], "Ta": [[8.08, 8.61, 9.9], [7.1, 10.94, 1.91], [2.12, 8.16, 9.08], [5.93, 4.09, 4.38], [1.41, 9.44, 2.31], [9.41, 1.37, 3.76], [0.77, 9.89, 6.95], [5.61, 0.41, 4.67], [1.81, 5.57, 0.68], [3.65, 0.12, 9.39], [7.46, 6.0, 7.21], [10.22, 10.73, 0.33], [9.49, 8.18, 4.89], [3.33, 8.64, 4.75], [9.28, 3.53, 11.06], [6.02, 4.2, 9.83], [2.18, 1.25, 4.65], [9.34, 4.95, 4.72], [8.29, 10.95, 6.93], [9.58, 6.97, 1.76], [4.75, 8.99, 0.41], [0.77, 4.03, 6.46]]}}, "density": {"method": "The volume that VASP's r²SCAN+rVV10 gave after the learned potential's quench.", "known_error": "It was 4% from the measured density (root mean square) in 45 oxide glasses and dense films.", "g_per_cm3": 7.99}, "thermal_conductivity": {"method": "Calculated by the harmonic theory of Allen and Feldman, in r²SCAN+rVV10 without spin, by our plane-wave PAW DFT code. That relaxed the cell's atoms again at its volume, to 0.003 eV/Å, and found its force constants by perturbation theory, at 500 eV and Γ. They were interpolated to 4×4×4 wavevectors, with the long-ranged forces of the Born charges. A mode's diffusivity sums its couplings to the others by the heat flux, and we gave that sum's delta function a Gaussian's standard deviation of 1.1 meV, which is four spacings of the lower half of the modes. The modes have Bose–Einstein statistics, and the structure is frozen at every temperature. Anharmonicity, the long free paths of sound waves, any electrons' heat and a film's interfaces are left out.", "known_error": "It usually reads low, and it failed its check on films. For about 55 bulk oxide glasses at room temperature, it gave a median 0.8 of the measured value, and 0.65 to 1.1 for eight in ten. About a quarter of those were measured as diffusivities, which we multiplied by our own heat capacities. For 19 oxide and nitride films the median was 0.8 too, but that range was 0.5 to 1.6, and it predicted the changes between one laboratory's films no better than assuming none. In–Zn and In–Ga–Zn oxides read 0.45 to 0.75, and no oxide of Hf or Zr could be checked. Other temperatures are nearly unchecked, and the cold values can be much lower still, as Si₃N₄'s was at 100 K.", "at_300_k_w_per_m_k": 0.71, "along_x_y_and_z_at_300_k_w_per_m_k": [0.661, 0.739, 0.729], "by_temperature_w_per_m_k": {"100 K": 0.363, "150 K": 0.491, "200 K": 0.586, "250 K": 0.657, "300 K": 0.71, "400 K": 0.778, "500 K": 0.818, "600 K": 0.843}}, "dielectric_response": {"method": "Perturbation theory in r²SCAN+rVV10 by our DFT code, on a shifted 2×2×2 mesh, with the ions' part from the harmonic modes at Γ. One soft mode can dominate that part in a cell.", "known_error": "These weren't themselves checked against measurements. In 356 oxide cells both constants were a median 2% above those of a method in VASP, whose static constant erred by about 25% against measured oxides. That one was 1.6 to 1.8 times too high for five of nine films with much La or Zr, and only 0.4 to 0.6 of the four highest measured constants, those of Nb₂O₅, SrTa₂O₆, LaLuO₃ and a bismuth borate.", "electronic_dielectric_constant": 4.3, "static_dielectric_constant": 18.8, "mean_born_charges_e": {"Hf": 5.32, "O": -2.47, "Ta": 6.03}}, "run_times": ["r²SCAN+rVV10 relaxation, perturbation theory with a field and Allen–Feldman sums in our DFT code (101 atoms): 783 s on 16 vCPUs (AMD EPYC)."]}